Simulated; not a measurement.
{"material": "amorphous SiO₂/largely crystalline HfO₂ with an oxide layer of 75% Zr and 25% Nd", "family": "dipole layers between amorphous silica and largely crystalline hafnia", "design": {"dopant": "Zr", "codopant": "Nd", "share": 25}, "added_cations_1e14_per_cm2": {"Nd": 1.81, "Zr": 5.44}, "method": "Learned potentials made this structure. NEP89 quenched the two films, and PET-MAD relaxed them, and then, with every mass set to 25 u, melted the middle of the stack at 5000 K, held it at 3200 K for 4.5 ps, cooled it to 1400 K in 9 ps and then to 100 K, and relaxed it. r²SCAN in our DFT code at 500 eV (PAW, Γ point, dipole correction) then relaxed it for up to 12 steps, towards 0.12 eV/Å. Atoms tagged 0 stayed where the potentials put them, and those tagged 2 moved as one body. The undoped stacks' and crystalline oxides' values were calculated beforehand in our DFT code, with the same PAW files. A threshold shift is the vacuum step of a blank, which is the same stack with a layer of HfO₂, less this stack's. The learned potential is poor for open 4f shells, so it melted La in place of Nd, and only the DFT relaxation tells the two apart. There Nd is trivalent, with its 4f electrons held in the core, so their levels are left out of the gap.", "check_against_measurements": "This method missed its check: for six elements, differences between mean shifts were 0.32 V off, where 0.25 was allowed and predicting no change gives 0.44. That supports a large change's direction, and not its size. The other quantities are unchecked. No measured shift was compared for Nd. No measured shift was compared for Zr.", "limits": "There is no silicon channel, gate metal or fixed charge, and the layer was put at the interface by hand. The potentials have no explicit long-range electrostatics. PET-MAD's energies favour large dipoles more than r²SCAN's do, so it probably exaggerates differences between layers. The slab's free faces can set its gap. The melt's height is fixed by an assumed volume for each oxide, which the added thickness mostly repeats.", "note": "This is one small glass. Its step scatters from glass to glass by 0.6 to 1.2 V, depending on the layer, so only the mean of many is a prediction. A state's shares are as our DFT code divides it among the atoms, and another division would give other shares.", "caution": "Some of these results are doubtful; see the notes after them.", "zero_of_the_shifts": "The blank only adds HfO₂ to HfO₂, which should shift nothing, yet its vacuum step lies 0.26 ± 0.05 V from that of the stack with no layer, for an unknown cause. So the zero of these shifts is unsure by about that much, and those from the blank were mostly more negative than the measured ones. This layer's mean shift is negative from the blank and positive from the stack with no layer, so the calculation doesn't show which way it moves a threshold.", "threshold_shift_of_all_cells_V": {"mean": -0.208, "standard_error": 0.073, "cells": 128, "mean_from_the_stack_with_no_layer": 0.056}, "r2SCAN": {"vacuum_step_hafnia_less_silica_eV": -0.997, "slab_gap_eV": 3.758, "highest_filled_state_shares": {"Si": 0.0, "O": 0.95, "Hf": 0.05, "Zr": 0.0, "Nd": 0.0}, "lowest_empty_state_shares": {"Si": 0.0, "O": 0.36, "Hf": 0.37, "Zr": 0.27, "Nd": 0.0}, "threshold_shift_V": 0.376, "largest_force_left_eV_per_angstrom": 0.242, "dopants": {"Nd": {"effective_coordination_number": 6.53, "oxygen_bond_angstrom": 2.422, "share_of_its_oxygens_on_Si": 0.7, "share_of_its_oxygens_on_Hf": 0.4}, "Zr": {"effective_coordination_number": 5.6, "oxygen_bond_angstrom": 2.113, "share_of_its_oxygens_on_Si": 0.26, "share_of_its_oxygens_on_Hf": 0.7}}, "Si_O_Si_bridges": 41, "oxygens_on_one_Si": 14, "O_O_bonds": 0}, "structure_from_the_learned_potentials": {"cell_angstrom": [10.5, 10.5, 30.0], "elements": "Si O O Si Si O O O O Si O O O Si O Si O Si O O O O Si O Si Si Si Si O O Si O O O Si Si Si Si O O O O Si O O O Si O O O O O O O O Si O O O O O O O O O Si O Si O Si O Si O O O Hf O O Hf O Hf Hf Hf O O Hf Hf O Hf O O O Hf O Hf O O O O O Hf Hf O O Hf O Hf O O O O O O Hf Hf O O Hf O O O O O Hf O Hf O O O Hf O Hf O O O Hf Hf O O Hf O O O O O O Zr Zr O O O O Zr Nd Zr O O O O O Zr O O Nd O Zr O", "tags": "01111010111010101101110001110011001101001000010100111111110111100010000121221121212121122221121111212221221111211112212212112222221221121211212111111111111111111111111", "positions_angstrom": [[6.169, 8.598, 8.815], [2.158, 8.205, 11.381], [9.792, 3.121, 10.114], [8.146, 0.755, 11.54], [6.442, 8.367, 14.825], [3.147, 6.063, 7.056], [4.463, 4.184, 11.267], [7.966, 6.501, 6.312], [5.743, 8.191, 10.338], [9.216, 6.395, 11.983], [9.843, 2.144, 15.276], [3.481, 0.656, 8.476], [8.967, 0.263, 12.82], [1.668, 5.991, 7.746], [9.234, 6.748, 13.543], [1.436, 3.488, 6.447], [2.999, 8.27, 13.912], [3.406, 2.0, 13.884], [7.749, 8.847, 9.006], [2.698, 6.433, 19.394], [4.888, 1.516, 10.452], [0.004, 7.193, 16.447], [9.06, 3.06, 6.792], [9.16, 4.525, 7.437], [2.323, 1.757, 8.663], [9.118, 3.418, 11.562], [4.543, 5.194, 12.547], [1.105, 7.448, 10.422], [2.502, 4.258, 5.434], [5.231, 5.897, 5.656], [8.955, 7.996, 9.626], [7.861, 2.365, 11.719], [0.892, 1.212, 9.185], [1.892, 6.64, 9.226], [5.924, 9.031, 11.752], [9.843, 3.44, 14.275], [6.396, 6.218, 6.8], [3.451, 8.153, 12.357], [6.425, 4.864, 7.737], [9.197, 1.808, 7.826], [8.639, 4.952, 11.562], [5.918, 7.503, 7.656], [6.14, 3.351, 7.16], [2.119, 2.193, 7.111], [5.834, 2.175, 8.23], [2.828, 2.876, 9.722], [3.899, 4.96, 6.083], [4.376, 9.435, 12.032], [10.445, 3.09, 5.852], [4.702, 3.563, 6.411], [6.45, 6.902, 15.593], [3.046, 2.309, 12.332], [0.322, 6.465, 11.503], [10.246, 3.129, 12.719], [4.213, 6.729, 12.098], [3.858, 2.703, 10.969], [5.901, 4.895, 13.329], [6.826, 10.326, 11.449], [7.493, 2.953, 6.278], [3.272, 4.921, 13.596], [8.444, 7.514, 11.098], [0.001, 8.512, 9.851], [4.135, 0.608, 16.928], [9.209, 6.753, 8.644], [0.376, 6.528, 6.825], [5.028, 0.92, 8.894], [9.008, 0.624, 10.166], [9.854, 1.72, 9.308], [5.696, 10.062, 8.394], [9.309, 6.097, 7.195], [1.32, 4.409, 7.807], [3.333, 4.576, 15.186], [7.328, 10.043, 22.748], [4.837, 4.597, 15.79], [2.075, 2.308, 24.514], [5.579, 3.679, 23.039], [5.122, 4.332, 18.399], [7.397, 6.168, 18.365], [3.83, 6.263, 24.142], [2.159, 8.778, 20.97], [2.078, 3.678, 23.041], [6.424, 3.461, 14.695], [9.078, 8.929, 23.041], [6.752, 1.01, 18.15], [5.581, 5.117, 24.565], [8.855, 4.882, 19.368], [0.329, 9.585, 20.455], [7.327, 7.517, 22.557], [0.33, 6.264, 24.142], [0.325, 7.516, 22.557], [9.078, 7.559, 24.515], [1.662, 0.365, 16.756], [3.742, 0.882, 20.709], [5.58, 10.368, 24.564], [8.252, 2.003, 17.003], [1.708, 0.74, 20.596], [5.236, 6.346, 20.263], [9.47, 3.645, 20.833], [2.075, 7.558, 24.517], [7.872, 3.142, 18.849], [2.077, 8.928, 23.043], [7.33, 6.264, 24.141], [3.823, 7.516, 22.558], [7.337, 3.964, 16.489], [0.328, 1.015, 24.139], [0.328, 10.042, 22.751], [0.444, 2.384, 20.36], [8.618, 6.261, 20.665], [2.086, 3.623, 20.852], [4.066, 9.88, 19.344], [0.324, 2.266, 22.555], [5.705, 8.823, 21.015], [3.79, 2.182, 19.161], [7.046, 7.344, 20.305], [5.969, 2.716, 19.297], [9.078, 10.367, 24.565], [3.822, 2.266, 22.555], [9.052, 0.121, 14.759], [0.33, 4.793, 22.752], [2.079, 10.366, 24.565], [10.34, 5.212, 18.16], [5.576, 2.309, 24.51], [9.495, 0.775, 20.154], [7.594, 10.492, 20.355], [2.081, 5.116, 24.566], [3.829, 1.015, 24.14], [9.076, 2.309, 24.51], [3.829, 4.792, 22.751], [5.576, 7.559, 24.513], [9.079, 3.68, 23.039], [0.131, 9.393, 14.868], [7.329, 1.016, 24.138], [3.828, 10.042, 22.751], [8.884, 8.972, 20.964], [0.789, 2.301, 18.412], [5.578, 8.93, 23.04], [3.589, 4.583, 19.819], [7.324, 2.268, 22.554], [5.291, 3.692, 20.877], [0.348, 9.312, 16.913], [9.08, 5.118, 24.565], [0.353, 8.632, 18.8], [7.329, 4.795, 22.749], [5.836, 1.055, 20.595], [5.247, 9.189, 15.644], [8.3, 3.968, 14.123], [5.477, 9.814, 17.76], [3.906, 7.942, 20.196], [2.764, 2.988, 15.241], [4.917, 7.756, 18.03], [2.533, 4.279, 18.026], [2.22, 8.312, 16.649], [3.168, 9.746, 15.584], [1.024, 7.028, 14.278], [1.523, 6.171, 17.667], [7.326, 1.535, 15.356], [4.97, 2.225, 14.091], [2.45, 5.735, 15.884], [0.126, 4.698, 14.912], [6.33, 8.312, 13.186], [2.48, 2.118, 17.424], [2.772, 0.585, 14.206], [9.285, 0.225, 16.94], [8.692, 5.89, 15.766], [7.154, 9.094, 19.0], [5.675, 5.992, 17.356], [7.82, 9.088, 15.199]]}, "structure_after_r2SCAN": {"cell_angstrom": [10.5, 10.5, 30.0], "elements": "Si O O Si Si O O O O Si O O O Si O Si O Si O O O O Si O Si Si Si Si O O Si O O O Si Si Si Si O O O O Si O O O Si O O O O O O O O Si O O O O O O O O O Si O Si O Si O Si O O O Hf O O Hf O Hf Hf Hf O O Hf Hf O Hf O O O Hf O Hf O O O O O Hf Hf O O Hf O Hf O O O O O O Hf Hf O O Hf O O O O O Hf O Hf O O O Hf O Hf O O O Hf Hf O O Hf O O O O O O Zr Zr O O O O Zr Nd Zr O O O O O Zr O O Nd O Zr O", "tags": "01111010111010101101110001110011001101001000010100111111110111100010000121221121212121122221121111212221221111211112212212112222221221121211212111111111111111111111111", "positions_angstrom": [[6.169, 8.598, 8.815], [2.21, 8.17, 11.328], [9.754, 3.124, 10.083], [8.171, 0.688, 11.516], [6.542, 8.172, 14.737], [3.147, 6.063, 7.056], [4.522, 4.108, 11.199], [7.966, 6.501, 6.312], [5.751, 8.151, 10.318], [9.242, 6.339, 11.976], [9.988, 1.864, 15.137], [3.481, 0.656, 8.476], [9.068, 0.143, 12.717], [1.668, 5.991, 7.746], [9.302, 6.624, 13.547], [1.436, 3.488, 6.447], [3.022, 8.045, 13.847], [3.471, 1.798, 13.789], [7.749, 8.847, 9.006], [2.676, 6.008, 19.306], [4.911, 1.465, 10.452], [0.115, 6.907, 16.328], [9.06, 3.06, 6.792], [9.16, 4.525, 7.437], [2.323, 1.757, 8.663], [9.121, 3.359, 11.557], [4.598, 5.101, 12.48], [1.11, 7.439, 10.417], [2.502, 4.258, 5.434], [5.231, 5.897, 5.656], [8.95, 7.985, 9.632], [7.877, 2.291, 11.749], [0.892, 1.212, 9.185], [1.892, 6.64, 9.226], [5.96, 8.949, 11.746], [9.948, 3.221, 14.226], [6.396, 6.218, 6.8], [3.493, 8.035, 12.304], [6.425, 4.864, 7.737], [9.197, 1.808, 7.826], [8.65, 4.895, 11.587], [5.918, 7.503, 7.656], [6.14, 3.351, 7.16], [2.119, 2.193, 7.111], [5.834, 2.175, 8.23], [2.848, 2.871, 9.704], [3.899, 4.96, 6.083], [4.419, 9.338, 12.065], [10.445, 3.09, 5.852], [4.702, 3.563, 6.411], [6.614, 6.722, 15.497], [3.066, 2.225, 12.281], [0.348, 6.432, 11.494], [10.292, 3.002, 12.64], [4.267, 6.625, 12.005], [3.879, 2.65, 10.94], [5.945, 4.756, 13.268], [6.848, 10.264, 11.474], [7.493, 2.953, 6.278], [3.285, 4.821, 13.486], [8.458, 7.46, 11.099], [-0.007, 8.505, 9.876], [4.199, 0.306, 16.869], [9.209, 6.753, 8.644], [0.376, 6.528, 6.825], [5.028, 0.92, 8.894], [8.993, 0.608, 10.122], [9.854, 1.72, 9.308], [5.696, 10.062, 8.394], [9.309, 6.097, 7.195], [1.32, 4.409, 7.807], [3.312, 4.356, 15.046], [7.315, 9.566, 22.596], [4.806, 4.341, 15.637], [2.061, 1.83, 24.362], [5.565, 3.201, 22.886], [5.108, 3.935, 18.26], [7.417, 5.823, 18.34], [3.817, 5.785, 23.989], [2.15, 8.35, 20.822], [2.065, 3.2, 22.889], [6.475, 3.295, 14.614], [9.064, 8.452, 22.889], [6.857, 0.58, 18.08], [5.567, 4.64, 24.412], [8.859, 4.509, 19.245], [0.325, 9.164, 20.326], [7.313, 7.04, 22.405], [0.317, 5.787, 23.989], [0.312, 7.039, 22.404], [9.064, 7.081, 24.362], [1.707, 0.096, 16.592], [3.717, 0.459, 20.565], [5.566, 9.89, 24.412], [8.4, 1.54, 17.029], [1.682, 0.319, 20.417], [5.194, 5.892, 20.182], [9.426, 3.194, 20.671], [2.062, 7.08, 24.364], [7.825, 2.834, 18.61], [2.064, 8.451, 22.89], [7.316, 5.786, 23.988], [3.809, 7.039, 22.406], [7.166, 4.128, 16.367], [0.315, 0.537, 23.987], [0.315, 9.564, 22.598], [0.424, 1.964, 20.21], [8.628, 5.83, 20.586], [2.077, 3.19, 20.708], [4.032, 9.472, 19.22], [0.311, 1.788, 22.402], [5.712, 8.391, 20.856], [3.757, 1.811, 19.051], [7.045, 6.896, 20.16], [5.944, 2.288, 19.115], [9.065, 9.89, 24.412], [3.808, 1.788, 22.403], [9.268, -0.13, 14.622], [0.316, 4.316, 22.599], [2.065, 9.889, 24.413], [10.305, 4.888, 18.002], [5.562, 1.831, 24.358], [9.476, 0.352, 20.01], [7.575, 10.06, 20.24], [2.068, 4.638, 24.414], [3.815, 0.537, 23.987], [9.062, 1.831, 24.358], [3.815, 4.315, 22.599], [5.562, 7.081, 24.36], [9.065, 3.202, 22.886], [0.254, 9.078, 14.736], [7.316, 0.538, 23.985], [3.814, 9.564, 22.599], [8.882, 8.529, 20.815], [0.704, 1.964, 18.246], [5.564, 8.452, 22.888], [3.627, 4.187, 19.723], [7.31, 1.791, 22.402], [5.318, 3.242, 20.726], [0.49, 8.951, 16.801], [9.066, 4.64, 24.412], [0.403, 8.231, 18.663], [7.316, 4.317, 22.596], [5.804, 0.626, 20.427], [5.308, 8.918, 15.559], [8.404, 3.773, 14.162], [5.489, 9.396, 17.69], [3.909, 7.514, 20.033], [2.779, 2.77, 15.084], [4.986, 7.366, 17.971], [2.516, 3.91, 17.883], [2.348, 8.079, 16.549], [3.248, 9.525, 15.462], [1.112, 6.758, 14.211], [1.522, 5.791, 17.586], [7.428, 1.455, 15.392], [5.038, 2.028, 13.991], [2.479, 5.503, 15.799], [0.239, 4.481, 14.842], [6.386, 8.13, 13.105], [2.472, 1.824, 17.317], [2.859, 0.369, 14.074], [9.41, -0.146, 16.823], [8.772, 5.673, 15.657], [7.177, 8.69, 18.869], [5.776, 5.544, 17.156], [7.88, 8.994, 15.04]]}, "notes_on_the_results": {"known_limit": "Where our DFT code holds a lanthanide's 4f shell in the core, it uses pslibrary's PAW files with an added f projector. That projector was set by agreement with VASP, so a repeat in VASP isn't wholly independent. "}, "run_times": ["melt and quench of 2 cells with the learned potential PET-MAD, 64 runs (167 atoms): 2,151 to 5,577 s each on 4 vCPUs (AMD EPYC, Intel Xeon).", "r²SCAN relaxation in our DFT code, 128 runs (167 atoms): 138 to 775 s each on 16 vCPUs (AMD EPYC, Intel Xeon).", "HSE06 single point in our DFT code, 4 runs (167 atoms): 468 to 963 s each on 16 vCPUs (AMD EPYC, Intel Xeon)."]}